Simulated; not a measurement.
{"formula": "Ra3CaTa2O9", "space_group": "P-3m1", "property": "spin–orbit splittings at the band edges", "method": {"name": "r²SCAN with spin–orbit coupling", "program": "dft", "known_error": "In our tests on 11 semiconductors with no atom heavier than tellurium, r²SCAN's split-off energies were typically 5% under the measured ones (in Carrier and Wei, arXiv:cond-mat/0403409), while its gaps are usually too narrow, and its spin splittings have had only one test against measurement (Sakano et al., arXiv:1205.3005)."}, "notes": ["The bands, and so the gap, were made self-consistent with spin–orbit coupling, with no atom moved.", "The crystal has an inversion, which with time reversal keeps every level twofold, so no band's spins are split.", "The remaining notes are on the crystal's structure and ground state.", "Nearly all the compounds of Ra from which the hull is built are copies of like elements' compounds, so a missing competing phase is likelier than usual.", "In a wide-gap oxide of Ti, V, Nb, Ta, Mo or W, the gap in r²SCAN is typically 0 to 15% below the measured edge of absorption, by our tests."], "structure": {"cell": {"a": 5.977, "c": 7.372}, "sites": [["Ra", "1a", 0, 0, 0], ["Ra", "2d", "1/3", "2/3", 0.3331], ["Ca", "1b", 0, 0, 0.5], ["Ta", "2d", "1/3", "2/3", 0.832], ["O", "3e", 0.5, 0, 0], ["O", "6i", 0.1787, 0.8213, 0.6879]], "relaxed_in": "r²SCAN", "starting_structure": "a guess, made by putting other elements into another crystal's structure, with its cell estimated from like compounds, by learned potentials and a fit to DFT's volumes"}, "values": {"r²SCAN_gap_without_the_coupling_eV": 3.91, "r²SCAN_gap_with_the_coupling_eV": 3.84, "valence_top_at": "A", "conduction_bottom_at": "Γ", "valence_spin_splitting_meV": 0, "valence_spin_splitting_coefficient_α_eV_Å": 0, "conduction_split_off_energy_eV": 0.25, "conduction_spin_splitting_meV": 0, "conduction_spin_splitting_coefficient_α_eV_Å": 0}, "ground_state": {"method": "r²SCAN", "program": "dft", "energy_above_hull_meV_per_atom": 0, "magnetic_order": "none"}, "notes_on_the_results": {"notes": ["Without the coupling, the valence edge at A has three levels within 3.0 meV. With it, the second pair of levels there lies 2.2 meV lower than the first, and the third 19 meV lower. The closest fit to one threefold level has a split-off energy of 18 meV. That doesn't count as a value, since unrelated levels can fit so small an energy by chance.", "Without the coupling, the conduction edge at Γ has three levels within 164 meV. With it, the second pair of levels there lies 163 meV higher than the first, and the third 364 meV higher. That fits one threefold level which the crystal field has split, with a split-off energy of 254 meV, though the levels' orbitals weren't examined."]}, "run_times": {"this_property": ["r²SCAN+SOC single point with band energies (15 atoms, 48 k-points, with a search for the band edges over many further k-points): 3.0 min on 16 vCPUs (Intel Xeon)."]}}